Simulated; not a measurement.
{"formula": "C6H16I2N2Pt", "space_group": "C2/c", "property": "spin–orbit splittings at the band edges", "method": {"name": "r²SCAN with spin–orbit coupling", "program": "dft", "known_error": "In our tests on 11 semiconductors with no atom heavier than tellurium, r²SCAN's split-off energies were typically 5% under the measured ones (in Carrier and Wei, arXiv:cond-mat/0403409), while its gaps are usually too narrow, and its spin splittings have had only one test against measurement (Sakano et al., arXiv:1205.3005)."}, "notes": ["The bands, and so the gap, were made self-consistent with spin–orbit coupling, with no atom moved.", "The crystal has an inversion, which with time reversal keeps every level twofold, so no band's spins are split.", "Coordinates of k are in the reciprocal axes of the conventional cell.", "The remaining notes are on the crystal's structure and ground state.", "In a crystal of molecules, the gap in r²SCAN+rVV10 was typically 35 to 45% narrower than by G₀W₀ in our tests.", "With spin–orbit coupling a gap in r²SCAN+rVV10 is usually too narrow, so it needn't be nearer the real one than the gap without."], "values": {"r²SCAN_gap_without_the_coupling_eV": 2.58, "r²SCAN_gap_with_the_coupling_eV": 2.42, "valence_top_at": "near k = (0.33, 1, −0.33)", "conduction_bottom_at": "Γ", "valence_spin_splitting_meV": 0, "valence_spin_splitting_coefficient_α_eV_Å": 0, "conduction_spin_splitting_meV": 0, "conduction_spin_splitting_coefficient_α_eV_Å": 0}, "structure": {"cell": {"a": 7.873, "b": 14.742, "c": 10.361, "beta": 107.13}, "sites": [["N", "8f", 0.1692, 0.0877, 0.3488], ["H", "8f", 0.0197, 0.173, 0.1071], ["H", "8f", 0.1043, 0.467, 0.6876], ["H", "8f", 0.0948, 0.347, 0.6599], ["H", "8f", 0.1459, 0.2311, 0.34], ["H", "8f", 0.1325, 0.0675, 0.5412], ["H", "8f", 0.1696, 0.4802, 0.4798], ["H", "8f", 0.1851, 0.3609, 0.4608], ["H", "8f", 0.2273, 0.3927, 0.8167], ["Pt", "4e", 0, 0.9814, 0.25], ["C", "8f", 0.0586, 0.1716, 0.3216], ["C", "8f", 0.1794, 0.4039, 0.708], ["C", "8f", 0.241, 0.0777, 0.4972], ["I", "8f", 0.2188, 0.1456, 0.874]], "relaxed_in": "r²SCAN+rVV10", "starting_structure": "a measured one from the Crystallography Open Database"}, "ground_state": {"method": "r²SCAN+rVV10", "program": "dft", "energy_above_hull_meV_per_atom": 143, "magnetic_order": "none"}, "notes_on_the_results": {"notes": ["Without the coupling, neither edge is a threefold level that lies clear of the other bands, so no split-off energy is given."]}, "run_times": {"this_property": ["r²SCAN single point, 2 runs (54 atoms): 10 s (18 k-points) and 21 s (80 k-points) on 16 vCPUs (Intel Xeon).", "r²SCAN single point with band energies, 3 runs (54 atoms, 18 k-points): from 8 s (bands at 25 k-points) to 39 s (bands at 53 k-points) on 16 vCPUs, summing to 61 s.", "r²SCAN+SOC single point with band energies (54 atoms, 18 k-points, with a search for the band edges over many further k-points): 42 s on 16 vCPUs (Intel Xeon).", "Together these used 36 vCPU-minutes."]}}